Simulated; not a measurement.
{"film": "amorphous In–W oxide (In:W = 5:1)", "defect": "an oxygen vacancy", "series": "Oxygen vacancies in amorphous In–W oxide (In:W = 5:1), from site to site", "method": "Plane-wave PAW DFT in our DFT code, at the one k-point (¼, ¼, ¼) and at the film's own fixed lattice. r²SCAN found the structures, with the middle of a smooth cutoff at 330 eV in the searches and then at 540 eV. HSE06, DD-PBE0 and HISS are single points at those structures, at 510 eV. DD-PBE0 has 1/ε∞ = 0.258 of exact exchange, by the film's calculated ε∞, and HISS is a double range-separated hybrid. An even number of electrons was relaxed without spin, and then tested for a lower magnetic state in r²SCAN, but in the hybrids' single points only at saddles with a narrow gap, and where W has about a fifth or more of r²SCAN's highest filled level. \"HSE06, relaxed\" is no single point, but has each structure converged again in HSE06. At each charge DFT relaxed starting structures about the site, and for a full shell that stayed there a learned potential proposed more. The lowest form at the site was taken, which needn't be the lowest in the cell. Where hops were searched, it then settled, step by step, into any lower minimum that it reaches with its electrons kept, either over less than 0.2 eV or, if that minimum is no hop away, by a way no higher than its lowest hop. Values are for the settled form unless they say otherwise. No search was made for single electrons on one or two W ions, which r²SCAN may not hold. A vacancy lies at that O site of the perfect film which is left over when all O are matched to those by the least movement, so it can move while trapped electrons stay on some of the same metals. An ionised one often settles at another site, and its main level then includes that move. Annealing, which wasn't done, would let an ionised one find lower sites and the glass close up further about it, and so raise its levels. Where no other start held two electrons, some moved metals or an O by 1 to 3 Å to make room for them, and how fast such a form arises is unknown. A formation energy has the Fermi level at the conduction edge, counts O from ½O₂ and H from ½H₂ at rest, and has Kumagai and Oba's correction for a charge's images. A level (q/q′) is the Fermi level at which those charges tie. Levels are counted from the same method's conduction edge in the perfect cell, with its atoms at rest, so a negative one is in the gap and a positive one in the band. That edge is at Γ, from a 2×2×2 mesh. Electrons that spread over more than a quarter of the atoms are the band's, and give no value. Atoms' shares and charges, lengths and harmonic wavenumbers are r²SCAN's. A free energy adds the ideal gas and three modes for each atom that comes or goes, and no other change in the film's vibrations or edges. To see whether the glass itself had relaxed, each full shell's form was undone, with any missing O put back in the best of up to 25 holes. A form one hop away wasn't, and may include such a gain. It's the end of one of the lowest few hops, and others may end lower. A metal counts as bonded to O and to H within 2.65 and 2.45 Å for In and 2.55 and 2.25 Å for W. A bond to O is broken or made if it passes that by 0.15 Å on both sides. Coordinates are in Å from the O, the vacant site, the H or the middle of two H.", "film's_making": "The film is modelled by 6 cubic and periodic cells of 165 atoms, with no surface and no hydrogen of their own. They're fully oxidised (In at +3, W at +6), so no cation dopes them, and they have no carriers. A learned potential cooled each from a melt, at 30 K/ps from 1,900 to 700 K, at no pressure. Its cations began mixed at random, and cells so small can't show whether they would separate. r²SCAN relaxed the cells to zero pressure, though a cube keeps a shear stress, mostly of 1 to 2 GPa, and aged them: it put a vacancy (neutral, and +2) or a proton at each O, or a hydride beside each metal atom, relaxed, undid that and relaxed again, and kept forms that were over 0.04 eV lower with no O–O or metal–metal bond. A wider search can still find lower ones. A sputtered or ALD film isn't made so, and its structure may differ.", "known_errors": "A random sample of defects was repeated, across some tens of amorphous oxides of In or Sn with various other cations. At the same structures, 34 r²SCAN levels differed in VASP by 0.03 eV, and 70 formation energies by 0.05 (root mean squares; 2 and 4% of the gap). From each method's conduction edge, 136 levels lay on average 0.53 eV higher in r²SCAN than in the RPA with G₀W₀'s edge, and 0.38 higher in HSE06 (20 and 14% of G₀W₀'s gap). DD-PBE0's and HISS's differed from the RPA's by 2 and 4% of it (root mean squares), though their gaps are 19 and 23% wider. None of those was a one-electron level, or that of a hydroxyl's own search. The following tests are of the same methods in amorphous In–Ga–Zn oxides, and not in this film. At 34 sites r²SCAN's search was repeated with twice the effort and another seed. Of their 60 forms, 49 kept their energy within 0.05 eV. Seven came out lower, by up to 0.4 eV (about 30% of r²SCAN's gap), and four higher, by up to 0.75. Forms in five compositions were relaxed again in cells eight times as large, in r²SCAN at the lower cutoff and with no new search. Some bare vacancies then gave their electrons to the band, and fell by 0.4 to 1.5 eV (30% of r²SCAN's gap or more), so the small cell can hold forms that a film wouldn't. They were all three neutral ones whose filled level lay within 0.3 eV of the conduction edge, three of 13 from there to 0.7, and seven of nine at +1 within 0.6, but none of 13 deeper forms. With electrons kept at the defect, 39 levels moved by 0.05 eV (root mean square; 4% of that gap), and 81 formation energies by 0.06, but 20 others, in which more than five atoms move over 0.5 Å, by 0.18 (15%). Where the ionised vacancy barely stays at its site, how far it settles depends on the search. ", "lab_check": "Nothing that this method gives for defects in this film has been checked against measurements. Against six measured amorphous oxides with Sn or Mg, HSE06's gaps were on average 31% too narrow, and HISS's and DD-PBE0's 12 and 15% off (root mean squares). What follows is of the same method in oxides of In, Ga and Zn alone. We found no measured thermodynamic level or formation energy of this defect in an amorphous film, so those and their trends with composition are unchecked. In crystalline ZnO, each method makes the vacancy deep, with no stable +1 charge, as is observed. Its filled level's depth there was 32% (1.0 eV) less than its absorption peak's energy in HSE06, which misses our bar of 0.8 eV, and 9 to 11% less in DD-PBE0 and HISS. With no bar set, 53 neutral vacancies' filled levels in amorphous InGaZnO₄ were compared with the mean optical depths of states in two sorts of transistor, which were put down to vacancies only by comparison with DFT. On average HSE06's were 17 and 31% too shallow, DD-PBE0's 36 and 13% too deep, and HISS's within 15%. HSE06's gap of amorphous InGaZnO₄ is 21% under measured ones, and DD-PBE0's and HISS's are 8 to 9% over.", "cell": {"atoms": "In50 W10 O105", "side_Å": 13.13, "film's_density_g/cm³": 6.73}, "site": "cell 3, site 64 (In3), an O that was chosen at random, apart from its cell's others", "that_O_in_the_perfect_film": {"its_metals_(and_how_many_O_each_has)": "In at 2.04 Å (5 O), In at 2.06 Å (6 O), In at 2.08 Å (6 O)", "Bader_charge_e": -1.28, "electron's_potential_energy_over_the_mean_at_O_eV": 0.47, "atoms_within_3.5_Å_xyz": "O 0.00 0.00 0.00; In -0.50 0.41 1.93; In 1.81 -0.80 -0.59; In -1.63 -0.17 -1.29; O -1.81 1.90 -1.08; O 2.56 1.22 -0.57; O -1.45 -1.62 1.95; O 1.04 -2.81 -0.22; O 1.10 -0.68 -2.73; O -1.28 -2.26 -1.74; O 2.59 -0.95 1.49; O 0.53 2.39 2.06; O -3.28 -0.29 0.20; In 1.75 2.83 0.30; O -2.15 1.59 2.11; In -1.18 -3.20 0.34"}, "cell's_gap_eV": {"r²SCAN": 1.88, "HSE06": 2.87, "DD-PBE0": 3.65, "HISS": 3.78, "HSE06, relaxed": 2.92}, "calculated_static_permittivity_in_the_correction": 15.1, "charges": [{"charge": "+2", "starting_structures": "29, of which 6 went to another place or bonding", "film's_change": {"furthest_move": "In by 1.92 Å", "move_over_0.5_Å": "2 In and 3 O", "bonds_broken": "2 In–O", "bonds_made": "4 In–O"}, "atoms_within_3.5_Å_xyz": "In 1.93 -0.90 -0.60; In -1.88 -0.26 -1.29; O -1.44 1.70 -0.76; O -1.02 -1.52 1.77; O 2.41 1.14 -0.61; O 0.95 -0.71 -2.56; In -0.94 0.36 2.67; O 1.06 -2.74 -0.20; O 2.49 -0.87 1.51; O -1.37 -2.27 -1.57; O 0.42 2.29 2.16; In 1.63 2.71 0.39; O -3.40 -0.26 0.25", "formation_energy_eV": {"r²SCAN": 4.25, "HSE06": 4.51, "DD-PBE0": 5.25, "HISS": 5.69, "HSE06, relaxed": 4.58}, "of_which_the_images'_correction_in_r²SCAN_eV": 0.3, "a_lower_form_one_hop_away": {"hop": "the vacancy moves", "barrier_in_r²SCAN_eV": 0.45, "formation_energy_eV": {"r²SCAN": 3.66, "HSE06": 3.91, "DD-PBE0": 4.65, "HISS": 5.07, "HSE06, relaxed": 3.99}}}, {"charge": "+1", "starting_structures": "4, of which 1 gave electrons to the conduction band", "trapped_electrons": {"of_the_highest_filled_level": "In with 4 O has 24% (and gains 0.40 e), In with 5 O has 11% (and gains 0.20 e)", "closest_of_those_metals": "In–In at 3.44 Å, against 3.62 in the perfect film"}, "film's_change": {"furthest_move": "O by 0.57 Å", "move_over_0.5_Å": "2 O"}, "trapped_electrons'_Kohn–Sham_level_eV": {"r²SCAN": -1.14, "HSE06": -1.65, "DD-PBE0": -2.38, "HISS": -2.16, "HSE06, relaxed": -1.66}, "formation_energy_eV": {"r²SCAN": 4.02, "HSE06": 4.08, "DD-PBE0": 4.47, "HISS": 4.92, "HSE06, relaxed": 4.12}, "of_which_the_images'_correction_in_r²SCAN_eV": 0.1}, {"charge": "0", "starting_structures": "31", "trapped_electrons": {"of_the_highest_filled_level": "In with 4 O has 21% (and gains 0.68 e), In with 5 O has 12% (and gains 0.36 e)", "closest_of_those_metals": "In–In at 3.02 Å, against 3.62 in the perfect film"}, "film's_change": {"furthest_move": "O by 0.51 Å", "move_over_0.5_Å": "1 O"}, "atoms_within_3.5_Å_xyz": "In -0.35 0.41 1.50; In 1.69 -0.72 -0.41; In -1.65 -0.23 -1.30; O -1.43 1.80 -0.84; O 0.95 -0.59 -2.56; O 2.53 1.27 -0.52; O -1.47 -1.67 1.87; O 0.99 -2.77 -0.15; O -1.33 -2.30 -1.67; O 0.64 2.44 1.96; O -3.23 -0.30 0.21; O -2.00 1.56 2.06; O 2.74 -0.96 1.57; O 0.63 -0.48 3.32", "trapped_electrons'_Kohn–Sham_level_eV": {"r²SCAN": -1.12, "HSE06": -1.68, "DD-PBE0": -2.4, "HISS": -2.15, "HSE06, relaxed": -1.76}, "formation_energy_eV": {"r²SCAN": 3.24, "HSE06": 3.03, "DD-PBE0": 3.06, "HISS": 3.53, "HSE06, relaxed": 3.02}}], "level_(+2/0)_from_the_conduction_edge_eV": {"r²SCAN": -0.51, "HSE06": -0.74, "DD-PBE0": -1.1, "HISS": -1.08, "HSE06, relaxed": -0.78}, "that_level_with_the_lower_forms_one_hop_away_eV": {"r²SCAN": -0.21, "HSE06": -0.44, "DD-PBE0": -0.79, "HISS": -0.77, "HSE06, relaxed": -0.48}, "stable_charge_at_the_conduction_edge,_before_any_hop": {"r²SCAN": "0", "HSE06": "0", "DD-PBE0": "0", "HISS": "0", "HSE06, relaxed": "0"}, "those_methods_agree_on_it": true, "levels_with_every_charge_at_the_chosen_site_eV": {"(+2/+1)": {"r²SCAN": -0.24, "HSE06": -0.43, "DD-PBE0": -0.78, "HISS": -0.77, "HSE06, relaxed": -0.46}, "(+1/0)": {"r²SCAN": -0.78, "HSE06": -1.05, "DD-PBE0": -1.41, "HISS": -1.4, "HSE06, relaxed": -1.1}}, "correlation_energy_U_there,_the_second_electron's_level_less_the_first's_eV": {"r²SCAN": -0.54, "HSE06": -0.62, "DD-PBE0": -0.62, "HISS": -0.63, "HSE06, relaxed": -0.63}, "notes": ["At charge +2, the film doesn't go back once the defect is undone, but in r²SCAN stays 0.24 eV over where it began."], "note_on_the_runs": "A run of rough relaxations has up to four, with the time of all and the steps of the longest.", "run_times": ["rough r²SCAN relaxations of a search, in our DFT code, 36 runs (164 to 165 atoms): 64 to 1,791 s each on 4 vCPUs (AMD EPYC, AMD EPYC 9755, Intel Xeon).", "relaxations with a learned potential, and not DFT, 2 runs (164 atoms): 8 to 9 s each on one shared H100.", "r²SCAN relaxation and single point, in our DFT code, 5 runs (164 to 165 atoms): 229 to 546 s each on 8 vCPUs (AMD EPYC, AMD EPYC 9755).", "single points in HSE06, DD-PBE0, HISS, with the search for lower states, in our DFT code, 4 runs (164 to 165 atoms): 45 to 115 s each on one H100.", "HSE06 relaxation and single point, in our DFT code, 4 runs (164 to 165 atoms): 24 to 47 s each on one H100.", "the molecule O₂ in each method, in our DFT code (2 atoms): 322 s on 8 vCPUs (Intel Xeon).", "r²SCAN force constants by finite differences, in our DFT code (165 atoms): 294 s on 8 vCPUs (AMD EPYC 9755).", "single points in r²SCAN, HSE06, DD-PBE0, HISS, with the search for lower states, in our DFT code (165 atoms): 134 s on one H100.", "single points in HSE06, with the search for lower states, in our DFT code (165 atoms): 40 s on one H100."]}